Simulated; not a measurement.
{"formula": "Ba2CrPuO6", "space_group": "Fm-3m", "property": "relaxed structure and formation energy", "method": {"name": "r²SCAN+U (U = 1 eV on Cr)", "program": "dft", "known_error": "On oxides and halides with a U in our tests, it missed measured formation enthalpies by 0.03 eV per atom and volumes by 1% on average."}, "notes": ["A learned potential took the relaxation's first steps, and DFT finished it. No distortion of lower symmetry was looked for, except any that an order of spins or orbitals brings, so the crystal may be unstable against one.", "The hull is built from a list of measured and predicted phases of these elements, in the same method. Most of those were relaxed by a learned potential and then loosely by DFT, which in a few left the potential's cell as it was.", "The energies of the metals with a U, and of O₂, F₂ and Cl₂, each have a shift that is fitted to measured formation enthalpies.", "The density takes Pu's mass number as 244.", "The formation energy is relative to bcc Ba, Cr's fitted energy, distorted δ-Pu (not its usual form, antiferromagnetic in r²SCAN, unlike the real metal) and O₂'s fitted energy.", "Our list of phases has no other structure of this formula, so none was compared.", "A partly filled 5f shell has several states in r²SCAN, and a calculation can end in one that is up to 0.1 eV per atom above the lowest, with another gap and another ranking of the magnetic orders.", "The moments on plutonium are the spins alone, without the orbital moment, which opposes the spin and is usually as large or larger. The real moments on plutonium, and their order, may be quite different, or they may vanish.", "Plutonium has no stable isotope, so this crystal is radioactive.", "r²SCAN+U can choose the wrong magnetic order, or give one to a crystal that really has none."], "values": {"formation_energy_eV_per_atom": -3.066, "energy_above_hull_meV_per_atom": 0, "band_gap_eV": 0.99, "gap_is_direct": false, "least_direct_gap_eV": 1.03, "density_g_per_cm3": 7.78, "volume_Å3_per_atom": 14.23, "magnetic_order": "ferrimagnetic", "kind_of_order_is_decided_in_this_method": true, "net_moment_μB_per_formula_unit": 0.0, "dimensions_of_bonding": 3, "is_polar": false, "nearest_neighbours_Å": {"Cr–O": 2.01, "Pu–O": 2.13, "Ba–O": 2.93}, "neighbours": {"Ba": "12 O at 2.93 Å [BaO₁₂ cuboctahedron]", "Cr": "6 O at 2.01 Å [CrO₆ octahedron]", "Pu": "6 O at 2.13 Å [PuO₆ octahedron]", "O": "1 Cr at 2.01 Å, 1 Pu at 2.13 Å and 4 Ba at 2.93 Å"}, "shortest_distances_of_other_pairs_Å": {"Ba–Cr": 3.59, "Ba–Pu": 3.59}, "lowest_mixture_of_other_formulas": [{"formula": "Ba2CrO4", "space_group": "Pnma", "share_of_atoms": 0.7, "formation_energy_eV_per_atom": -2.773, "structure_is_from": "the Materials Project"}, {"formula": "PuO2", "space_group": "Fm-3m", "share_of_atoms": 0.3, "formation_energy_eV_per_atom": -3.679, "structure_is_from": "the Materials Project"}], "energy_above_that_mixture_meV_per_atom": -21}, "structure": {"cell": {"a": 8.288}, "sites": [["Ba", "8c", 0.25, 0.25, 0.25], ["Cr", "4a", 0, 0, 0], ["Pu", "4b", 0.5, 0.5, 0.5], ["O", "24e", 0.2429, 0, 0]], "relaxed_in": "r²SCAN+U (U = 1 eV on Cr)", "before_relaxation": {"source": "a calculated one from the Open Quantum Materials Database", "space_group": "Fm-3m", "cell": {"a": 8.34}, "sites": [["Ba", "8c", 0.25, 0.25, 0.25], ["Cr", "4a", 0, 0, 0], ["Pu", "4b", 0.5, 0.5, 0.5], ["O", "24e", 0.2357, 0, 0]]}}, "notes_on_the_results": {"notes": ["Through its 12 O, Ba shares faces with 6 Ba, 4 Cr and 4 Pu, and corners with 12 Ba. Through its 6 O, Cr shares faces with 8 Ba, and corners with 6 Pu. Through its 6 O, Pu shares faces with 8 Ba, and corners with 6 Cr.", "The relaxed crystal is itself among the listed phases, one built by analogy with a form of Ba₂CrUO₆.", "Occupations of the d shells' natural orbitals, out of 1 for each spin, with U = 1 eV on Cr: Cr, majority 0.98 × 3, 0.31 × 2 and minority 0.23 × 2, 0.10 × 3.", "The band gap runs from the top of the valence bands at X in the spin of the positive moments to the bottom of the conduction bands at L in the other. The least direct gap within one spin lies at L. r²SCAN puts the filled 5f levels of plutonium too high and the empty ones too low, so the real gap may be much wider than r²SCAN's, as it was by 1.5 to 2 eV in our tests of three dioxides.", "Its bands and formation energy have no values with spin–orbit coupling, since the further runs for that didn't find the crystal's gap again, even without the coupling. In r²SCAN+U their gaps are 0.65 eV with it and none without it, on their own k-mesh."]}, "run_times": {"relaxation_and_ground_state": ["The learned potential PET-OMat, first guess at the structure, which DFT may not use (10 atoms): 13 s on 4 vCPUs (AMD EPYC).", "r²SCAN+U single point, 22 runs (spin-polarised): from 9 s (10 atoms, 5×5×5 k-mesh, light settings) to 42 s (10 atoms, 9×9×9 k-mesh) on 4 vCPUs, summing to 6.9 min.", "r²SCAN+U single point, 10 runs (spin-polarised): from 10 s (10 atoms, 5×5×5 k-mesh, light settings) to 33 s (10 atoms, 9×9×9 k-mesh) on 16 vCPUs, summing to 3.0 min.", "r²SCAN+U search for the lowest filling of the orbitals (10 atoms, 16 k-points, spin-polarised, light settings): 1.7 min on 4 vCPUs (AMD EPYC).", "r²SCAN+U relaxation, 8 runs (spin-polarised): from 18 s (10 atoms, 9×9×9 k-mesh, 2 steps) to 1.8 min (20 atoms, 64 k-points, 8 steps) on 16 vCPUs, summing to 6.2 min.", "r²SCAN+U relaxation (10 atoms, 5×5×5 k-mesh, spin-polarised, 5 steps): 26 s on 4 vCPUs (AMD EPYC).", "r²SCAN+U single point with band energies (10 atoms, 9×9×9 k-mesh, bands at 34 k-points, spin-polarised): 14 s on 16 vCPUs (Intel Xeon).", "r²SCAN+U single point with band energies, 3 runs (10 atoms, spin-polarised): from 15 s (4×4×4 k-mesh, bands at 9 k-points) to 27 s (9×9×9 k-mesh, bands at 23 k-points) on 4 vCPUs, summing to 66 s.", "r²SCAN+U+SOC single point with band energies (10 atoms, 4×4×4 k-mesh, bands at 9 k-points): 2.0 min on 4 vCPUs (Intel Xeon).", "r²SCAN+U+SOC single point with band energies (10 atoms, 4×4×4 k-mesh, with a search for the band edges over many further k-points): 64 s on 16 vCPUs (AMD EPYC).", "Together these used 3.6 vCPU-hours."]}}